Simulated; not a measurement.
{"formula": "BeS", "space_group": "F-43m", "property": "point defect", "of": {"defect": "interstitial Li"}, "method": {"name": "HSE06 supercell at one k-point, with the atoms held where r²SCAN left them after a search in PBEsol, and corrected for its size", "program": "VASP 6.6.1, with our DFT code for the band gap and the permittivities, and pydefect 0.10.1 for the correction", "known_error": "This sort of defect wasn't checked systematically, but donors' levels deeper than 0.1 eV were 0.3 eV from measured ones on average, and anion vacancies' 0.5 eV."}, "notes": ["Charges from +1 to −1 were calculated, in a supercell of 54 atoms whose images lie 10.3 Å apart. There, at one mean-value k-point, away from Γ, VASP relaxed seven defect structures with PBEsol, and then, with r²SCAN, the best at each charge that the defect held. A relaxation stops, often at its first step in the second functional, once it is predicted to gain under 4 meV more in the first or 8 meV in the second, and that gain is counted. One that runs out of steps may have up to 50 meV left. The size correction (after Kumagai and Oba) uses a static permittivity of 7.1.", "Only the nearest neighbours are listed, so longer bonds may be left out.", "The remaining notes are on the crystal's structure and ground state.", "The gap in r²SCAN is typically 20 to 30% too narrow, by our tests."], "caution": "Some of these results are doubtful; see the notes after them.", "values": {"host_band_gap_eV": 4.09, "stable_charges": [1, 0], "transition_levels": [{"charges": "+1/0", "above_valence_band_eV": 3.99, "below_conduction_band_eV": 0.1, "kind": "shallow donor"}]}, "structure": {"cell": {"a": 4.869}, "sites": [["Be", "4a", 0, 0, 0], ["S", "4c", 0.25, 0.25, 0.25]], "relaxed_in": "r²SCAN", "starting_structure": "a measured one from the Crystallography Open Database"}, "ground_state": {"method": "r²SCAN", "program": "our DFT code", "energy_above_hull_meV_per_atom": 0, "magnetic_order": "none"}, "notes_on_the_results": {"notes": ["VASP then ran HSE06 on two of the defect's structures and on the perfect cell, with the atoms held. Those are the states that were stable in r²SCAN or might become so, and the hybrid hasn't tested any other charge. The valence-band top is the perfect cell's highest level, moved by r²SCAN's step from its k-point to the true top, and the gap of 4.1 eV is HSE06's by our DFT code.", "As the Fermi level rises through the gap, the defect's charge goes from +1 to 0. (+1/0) is shallow: no deeper state of its electron was found, and a hydrogen-like model with a calculated band mass of 0.37 free-electron masses binds it by roughly 0.1 eV. No negative state was found to be stable in the gap.", "Counting from the valence-band top, the study from r²SCAN's energies, in the same gap, has (+1/0) shallow, about 0.1 eV from the conduction-band bottom by a hydrogen-like model.", "At a charge of +1, it has 4 Be at 2.24 Å and 6 S at 2.44 Å.", "In HSE06 some of the charge is in a band at a charge of 0, so that state is left out.", "These further numbers aren't settled. A state at a charge of 0 isn't counted, since some of the charge is in a band. If it is counted, then by HSE06's own states, at +1 and 0, (+1/0) lies 0.21 eV inside the conduction band. The energy of so spread an electron depends on the cell. At its one k-point, the perfect crystal's lowest empty level lies 0.76 eV above the conduction-band bottom, and the electron gains up to 0.17 eV by exchange with itself.", "A shallow level's depth isn't the hybrid's own, since the model takes its mass and permittivity from the study in r²SCAN. HSE06 often makes so wide a gap too narrow, by a few tenths of an eV or, in the widest, by over 2 eV, so levels may lie further from one edge or both than is given, and one just inside the true gap may be missed."]}, "run_times": {"this_property": ["Our DFT code, r²SCAN single point (2 atoms, 7×7×7 k-mesh): 1 s on 4 vCPUs (Intel Xeon).", "Our DFT code, HSE06 single point with band energies (2 atoms, 6×6×6 k-mesh, bands at 2 k-points): 3 s on 16 vCPUs (AMD EPYC).", "Our DFT code, r²SCAN single point with band energies (2 atoms, 9×9×9 k-mesh, bands at 4 k-points): 2 s on 4 vCPUs (AMD EPYC).", "Our DFT code, r²SCAN DFPT Γ-point phonons, permittivity and Born charges with their ground state (2 atoms, 7×7×7 k-mesh, 8×8×8 k-mesh for the field's response in a reduced basis): 19 s on 4 vCPUs (AMD EPYC).", "pydefect, finite-size charge corrections, 8 runs: 3 to 4 s each on 4 vCPUs (AMD EPYC), summing to 26 s.", "Its runs, timed or not, include those on the perfect crystal, and the semilocal search for the defect's structures."]}}